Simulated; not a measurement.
{"material": "amorphous Hf₀.₇Sr₀.₃O₁.₀₃N₀.₄₄ on GaN", "family": "amorphous insulators on GaN and silicon carbide", "design": {"channel": "GaN", "host": "Hf", "guest": "Sr", "share": 0.3, "nitrogen": 0.3}, "what": "one cell of amorphous Hf₀.₇Sr₀.₃O₁.₀₃N₀.₄₄", "formula": "Hf28Sr12N18O41", "method": "Quenched from the melt with the learned potential PET-MAD, which also gave the vibrations, and relaxed with its cell in r²SCAN (our DFT code). The gap with vibrations is from one snapshot, so its difference from the gap at rest is noisy. A gap is at Γ. It passes over one filled level for every 20 anions, and up to as many empty ones that are spread over fewer than ten atoms. The optical permittivity is from r²SCAN in VASP.", "check_against_measurements": {"summary": "Barriers for holes were compared with 18 photoemission values from three groups, mostly of simple oxides on GaN. A change of insulator within one group's values was 0.63 eV off, against 1.03 eV for predicting no change, but among the metal oxides alone it was hardly better than predicting no change. Barriers for electrons failed the same check (1.6 eV off, no better than no change), and oxynitrides, the interface's own dipole and the other properties are unchecked.", "properties": {"barrier for holes": {"bar": "missed, with an error in a change of 0.63 eV, where 0.5 was allowed and predicting no change gives 1.03", "least_change_taken_as_resolved": "0.65 eV"}}, "failed": {"barrier for electrons": "an error in a change of 1.63 eV, against a bar of 0.50 and 1.60 for predicting no change"}}, "known_limit": "Against 12 measured cases on GaN and SiC, ten of this method's conduction edges were within about 0.8 eV, as often high as low. MgO's was about 3 eV too low, and that of an oxide of Al and Ti 1.5 eV too high. So a change in the barrier for electrons between insulators was no better than predicting none.", "caveats": ["By our own rule, a cell is partly crystallised if its cations' strongest Bragg peak is over half a perfect crystal's. Glassy ones have 0.15 to 0.4 of it, and some lie between.", "The hybrid's gaps of these glasses can miss those of real films by about 2 eV either way. Silica's is 9.9 eV against a measured 8.9 (Afanas'ev and Stesmans, 2000), and MgO's barriers on GaN are 2.3 eV for holes and 0.1 for electrons, against a measured 1.2 and 2.8 (Supardan and colleagues, 2019)."], "quench_ps": 13.8, "partly_crystallised": false, "density_g_cm3": 7.727, "optical_permittivity_zz": 4.503, "gap_ev": {"r2scan": 3.036, "hse06": 3.793, "dielectric_dependent_pbe0": 4.309, "dielectric_dependent_pbe0_with_vibrations": 4.081}, "cations": {"Hf": {"anions_around": 5.714, "median_bond_angstrom": 2.118}, "Sr": {"anions_around": 6.0, "median_bond_angstrom": 2.589}}, "largest_force_left_ev_angstrom": 0.043, "structure_from_learned_potential": {"lattice_angstrom": [[11.434, 0.0, 0.0], [0.0, 11.434, 0.0], [0.0, 0.0, 11.434]], "sites_fractional": [["O", 0.504, 0.9085, 0.9091], ["Sr", 0.1473, 0.0474, 0.0571], ["N", 0.3266, 0.6592, 0.8727], ["O", 0.3573, 0.5306, 0.6272], ["Hf", 0.8955, 0.6227, 0.0685], ["Sr", 0.9001, 0.5121, 0.7726], ["N", 0.7651, 0.7747, 0.1654], ["Hf", 0.955, 0.9736, 0.6505], ["O", 0.4339, 0.3944, 0.441], ["O", 0.3341, 0.8591, 0.4147], ["Hf", 0.5858, 0.3181, 0.372], ["O", 0.802, 0.9015, 0.6069], ["Sr", 0.5451, 0.5563, 0.721], ["O", 0.5836, 0.0849, 0.7962], ["N", 0.2496, 0.8433, 0.0531], ["Hf", 0.7179, 0.6388, 0.2746], ["Hf", 0.5871, 0.2788, 0.1056], ["Hf", 0.7225, 0.0567, 0.4924], ["N", 0.4959, 0.134, 0.0434], ["Hf", 0.6291, 0.0494, 0.9635], ["O", 0.9789, 0.7763, 0.0372], ["O", 0.3069, 0.6545, 0.239], ["Sr", 0.3779, 0.2416, 0.8939], ["Hf", 0.1066, 0.3602, 0.0425], ["N", 0.1061, 0.5783, 0.6871], ["O", 0.8018, 0.6932, 0.4206], ["O", 0.3685, 0.9194, 0.6504], ["O", 0.991, 0.2779, 0.9044], ["N", 0.7381, 0.1958, 0.0077], ["Sr", 0.4315, 0.6062, 0.4219], ["Sr", 0.1278, 0.767, 0.8892], ["N", 0.3579, 0.1524, 0.5145], ["Hf", 0.94, 0.2519, 0.504], ["N", 0.6785, 0.481, 0.362], ["N", 0.7137, 0.2741, 0.2457], ["N", 0.7519, 0.502, 0.1222], ["O", 0.5361, 0.0268, 0.3366], ["O", 0.7594, 0.9252, 0.9079], ["O", 0.1688, 0.4724, 0.1636], ["Sr", 0.1946, 0.7557, 0.546], ["Hf", 0.1244, 0.6075, 0.2727], ["Hf", 0.4113, 0.7912, 0.9926], ["Hf", 0.2532, 0.5287, 0.7687], ["N", 0.9008, 0.4203, 0.4525], ["O", 0.1252, 0.7804, 0.3025], ["N", 0.7797, 0.661, 0.9154], ["Sr", 0.263, 0.3177, 0.3011], ["O", 0.8712, 0.1277, 0.3746], ["Hf", 0.6195, 0.886, 0.2423], ["Hf", 0.8483, 0.4144, 0.2704], ["N", 0.9419, 0.581, 0.2405], ["O", 0.7344, 0.4188, 0.8845], ["O", 0.9756, 0.4938, 0.9834], ["O", 0.4755, 0.3236, 0.7189], ["O", 0.1983, 0.1401, 0.8655], ["O", 0.961, 0.8615, 0.7828], ["O", 0.7113, 0.0047, 0.1362], ["Hf", 0.0945, 0.444, 0.5547], ["Hf", 0.846, 0.3352, 0.9923], ["O", 0.5857, 0.7376, 0.3361], ["O", 0.167, 0.5515, 0.4295], ["O", 0.6425, 0.2127, 0.4982], ["Hf", 0.6839, 0.7892, 0.5291], ["O", 0.2146, 0.3485, 0.6761], ["O", 0.9781, 0.3411, 0.6619], ["Sr", 0.3525, 0.5274, 0.0611], ["O", 0.8101, 0.67, 0.6488], ["Hf", 0.3712, 0.3152, 0.5856], ["Sr", 0.6811, 0.2574, 0.7223], ["O", 0.8406, 0.1224, 0.6099], ["Sr", 0.933, 0.8492, 0.3397], ["O", 0.9447, 0.0084, 0.142], ["O", 0.21, 0.2421, 0.1057], ["O", 0.7153, 0.4431, 0.649], ["Hf", 0.4273, 0.9909, 0.4885], ["N", 0.9379, 0.2974, 0.1508], ["Hf", 0.7654, 0.5324, 0.5178], ["N", 0.5864, 0.9563, 0.562], ["Hf", 0.2899, 0.8369, 0.2287], ["O", 0.5223, 0.4092, 0.0063], ["O", 0.6218, 0.7869, 0.7234], ["O", 0.0655, 0.1122, 0.6534], ["O", 0.2188, 0.409, 0.9105], ["N", 0.4604, 0.8894, 0.1615], ["Hf", 0.519, 0.9307, 0.7312], ["Hf", 0.7904, 0.7826, 0.7867], ["Hf", 0.8449, 0.8898, 0.0577], ["Hf", 0.4295, 0.0798, 0.2033], ["O", 0.6015, 0.6352, 0.5422], ["Hf", 0.1019, 0.2373, 0.7666], ["O", 0.0444, 0.905, 0.5232], ["O", 0.5234, 0.6571, 0.0391], ["N", 0.4713, 0.2589, 0.2427], ["O", 0.2656, 0.0314, 0.2468], ["Sr", 0.1661, 0.0727, 0.4532], ["Hf", 0.6516, 0.5463, 0.9883], ["O", 0.736, 0.9164, 0.3848], ["Hf", 0.8341, 0.1505, 0.1941], ["N", 0.1056, 0.2841, 0.4583]]}, "structure_after_r2scan": {"lattice_angstrom": [[11.408, -0.331, -0.034], [-0.331, 11.357, -0.292], [-0.034, -0.292, 11.557]], "sites_fractional": [["O", 0.5046, 0.8992, 0.9053], ["Sr", 0.1438, 0.0379, 0.0452], ["N", 0.3302, 0.65, 0.8837], ["O", 0.361, 0.5347, 0.6277], ["Hf", 0.8972, 0.6268, 0.0782], ["Sr", 0.9052, 0.5085, 0.7793], ["N", 0.7678, 0.7686, 0.1715], ["Hf", 0.9559, 0.9777, 0.653], ["O", 0.4332, 0.3948, 0.4426], ["O", 0.322, 0.8754, 0.4123], ["Hf", 0.5869, 0.323, 0.377], ["O", 0.8118, 0.8786, 0.6217], ["Sr", 0.5526, 0.5592, 0.7159], ["O", 0.5796, 0.0853, 0.8039], ["N", 0.2525, 0.8416, 0.0482], ["Hf", 0.7147, 0.6348, 0.2797], ["Hf", 0.5868, 0.2824, 0.1113], ["Hf", 0.7131, 0.0727, 0.4676], ["N", 0.4957, 0.1278, 0.0481], ["Hf", 0.6288, 0.0457, 0.9664], ["O", 0.98, 0.7818, 0.0434], ["O", 0.3039, 0.6604, 0.2353], ["Sr", 0.3781, 0.2277, 0.8908], ["Hf", 0.0983, 0.3579, 0.0433], ["N", 0.1142, 0.585, 0.6949], ["O", 0.8017, 0.6989, 0.4247], ["O", 0.3755, 0.9073, 0.6474], ["O", 0.9774, 0.2828, 0.8993], ["N", 0.7359, 0.1966, 0.0177], ["Sr", 0.4206, 0.6056, 0.4295], ["Sr", 0.1232, 0.7519, 0.8914], ["N", 0.3578, 0.1472, 0.5186], ["Hf", 0.9495, 0.244, 0.5078], ["N", 0.6931, 0.4777, 0.3627], ["N", 0.7125, 0.2649, 0.2547], ["N", 0.7499, 0.4922, 0.1184], ["O", 0.5474, 0.0293, 0.3437], ["O", 0.7599, 0.9264, 0.9063], ["O", 0.1688, 0.4682, 0.1695], ["Sr", 0.1956, 0.7687, 0.5643], ["Hf", 0.1268, 0.6095, 0.2769], ["Hf", 0.4139, 0.785, 0.9954], ["Hf", 0.2565, 0.5246, 0.7672], ["N", 0.9152, 0.4256, 0.4592], ["O", 0.1211, 0.7852, 0.2912], ["N", 0.7829, 0.666, 0.9214], ["Sr", 0.2591, 0.3077, 0.2897], ["O", 0.8708, 0.1339, 0.3687], ["Hf", 0.6199, 0.8783, 0.2427], ["Hf", 0.8543, 0.416, 0.2793], ["N", 0.9426, 0.5829, 0.2458], ["O", 0.73, 0.4143, 0.8816], ["O", 0.9805, 0.5033, 0.9888], ["O", 0.4674, 0.3273, 0.7206], ["O", 0.1824, 0.1361, 0.8502], ["O", 0.9709, 0.8744, 0.7883], ["O", 0.7071, 0.9939, 0.1316], ["Hf", 0.0921, 0.4543, 0.5484], ["Hf", 0.8399, 0.3428, 0.9934], ["O", 0.5802, 0.7286, 0.331], ["O", 0.1696, 0.5724, 0.4362], ["O", 0.631, 0.2201, 0.5014], ["Hf", 0.6824, 0.798, 0.5268], ["O", 0.2149, 0.3511, 0.671], ["O", 0.9803, 0.3478, 0.6606], ["Sr", 0.3529, 0.5212, 0.0615], ["O", 0.8298, 0.6543, 0.6625], ["Hf", 0.3669, 0.3169, 0.5838], ["Sr", 0.6709, 0.2555, 0.7143], ["O", 0.8302, 0.1131, 0.5973], ["Sr", 0.9333, 0.8494, 0.3375], ["O", 0.9407, 0.0127, 0.1353], ["O", 0.2035, 0.2421, 0.09], ["O", 0.7078, 0.44, 0.6374], ["Hf", 0.4314, 0.9929, 0.4942], ["N", 0.9375, 0.3042, 0.1469], ["Hf", 0.7764, 0.5376, 0.5241], ["N", 0.5956, 0.9613, 0.5655], ["Hf", 0.2834, 0.8393, 0.223], ["O", 0.518, 0.4012, 0.0076], ["O", 0.6279, 0.784, 0.72], ["O", 0.0523, 0.1339, 0.6357], ["O", 0.2032, 0.3976, 0.8981], ["N", 0.4601, 0.8869, 0.1682], ["Hf", 0.5267, 0.9243, 0.7304], ["Hf", 0.7986, 0.7819, 0.7854], ["Hf", 0.8387, 0.8824, 0.0545], ["Hf", 0.4374, 0.0773, 0.2079], ["O", 0.6066, 0.6354, 0.5383], ["Hf", 0.0998, 0.2523, 0.77], ["O", 0.0453, 0.9071, 0.5281], ["O", 0.528, 0.6541, 0.0441], ["N", 0.4707, 0.2617, 0.2445], ["O", 0.2674, 0.04, 0.2384], ["Sr", 0.1671, 0.0695, 0.4446], ["Hf", 0.6516, 0.5437, 0.9882], ["O", 0.7365, 0.9131, 0.3865], ["Hf", 0.8314, 0.1531, 0.1825], ["N", 0.1143, 0.2894, 0.4551]]}, "run_times": ["r²SCAN and HSE06 on the channel's crystal in our DFT code (4 atoms): 11 s on 16 vCPUs (Intel Xeon).", "melt, quench and vibrations of the glass with PET-MAD, 6 runs (99 atoms): 633 to 1,628 s each on 4 vCPUs (AMD EPYC, Intel Xeon).", "r²SCAN relaxation of the glass in our DFT code, 6 runs (99 atoms): 252 to 571 s each on 16 vCPUs (Intel Xeon).", "levels of the glass in our DFT code, once with HSE06 and twice with dielectric-dependent PBE0, 6 runs (99 atoms): 800 to 1,305 s each on 16 vCPUs (Intel Xeon).", "melt and quench of the insulator on the channel with PET-MAD, 10 runs (285 atoms): 949 to 1,520 s each on 16 vCPUs (AMD EPYC).", "r²SCAN relaxation of the stack in our DFT code, 10 runs (375 atoms): 633 to 1,257 s each on 16 vCPUs (Intel Xeon)."]}